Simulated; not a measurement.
{"formula": "Sr2MnHfSe5", "space_group": "Cmc2_1", "property": "magnetic ground state among collinear orders", "method": {"name": "r²SCAN+rVV10", "program": "dft", "known_error": "On insulators without a U in our tests, it told rightly whether a magnet has a net moment or is an antiferromagnet in 124 of 135, missed measured ordered moments by 0.4 μB on average, and gave an order to 9 of 22 that really have none. Its competing phases and elements may have used any of our builds. Put on one zero, their energies agreed within 0.13 meV per atom in nine of ten, but about one magnetic run in fifty ended in another state."}, "notes": ["The moments are spins alone, and a site's is that within a sphere whose radius is about 0.4 of its atom's shortest bond.", "A label such as Se3 counts that element's sites, in the structure's order.", "The values with spin–orbit coupling rest on a further run, with no atom moved and the spins started along c. All the others leave it out.", "Without a U, the gap in r²SCAN+rVV10 of a compound with moments on an open d shell can be several times too narrow."], "caution": "Some of these results are doubtful; see the notes after them.", "structure": {"cell": {"a": 4.048, "b": 17.795, "c": 12.902}, "sites": [["Sr", "4a", 0, 0.1047, 0], ["Sr", "4a", 0, 0.1262, 0.364], ["Mn", "4a", 0, 0.4401, 0.2342], ["Hf", "4a", 0, 0.211, 0.6542], ["Se", "4a", 0, 0.0618, 0.6225], ["Se", "4a", 0, 0.2808, 0.0139], ["Se", "4a", 0, 0.3016, 0.297], ["Se", "4a", 0, 0.3574, 0.6757], ["Se", "4a", 0, 0.5015, 0.4028]], "relaxed_in": "r²SCAN+rVV10", "starting_structure": "a calculated one from the Alexandria database"}, "values": {"magnetic_order": "antiferromagnetic", "kind_of_order_is_decided_in_this_method": true, "net_moment_μB_per_formula_unit": 0.0, "site_moments_μB": {"Mn": [4.12, -4.12], "Se3": [0.03, -0.03]}, "with_spin_orbit": {"sizes_of_spin_moments_μB": {"Mn": 4.12}}, "without_it_on_the_same_k_points": {"sizes_of_spin_moments_μB": {"Mn": 4.12}}, "list_of_orders": [{"order": "the ground state's order (spins opposed in all of the Mn–Mn pairs at 4.06 Å, none at 6.79 Å and half at 9.12 Å)", "energy_meV_per_magnetic_atom": -48}, {"order": "spins opposed in all of the Mn–Mn pairs at 4.06 Å, half at 6.79 Å and half at 9.12 Å", "energy_meV_per_magnetic_atom": -47}, {"order": "spins opposed in all of the Mn–Mn pairs at 4.06 Å, all at 6.79 Å and half at 9.12 Å", "energy_meV_per_magnetic_atom": -46}, {"order": "spins opposed in none of the Mn–Mn pairs at 4.06 Å, all at 6.79 Å and all at 9.12 Å", "energy_meV_per_magnetic_atom": -4.6}, {"order": "parallel spins", "energy_meV_per_magnetic_atom": 0}]}, "ground_state": {"method": "r²SCAN+rVV10", "program": "dft", "energy_above_hull_meV_per_atom": 29}, "notes_on_the_results": {"notes": ["By their coarse meshes of k-points, the list's energies can be several meV off.", "Spins are opposed in all of the Mn–Mn pairs at 4.05 Å. The spins form alternating (110) layers, 3.9 Å apart.", "This is the lowest state found from nine collinear starts. The list's distances and energies, per Mn, are from rougher runs with fewer k-points, on the structure relaxed from parallel spins. With the two compared states relaxed and with the full k-points, this state lies 50 meV per Mn below parallel spins. The list leaves out further states, from −3.5 up."]}}